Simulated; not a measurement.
{"formula": "Nb2SiTe4", "space_group": "P2_1/c", "property": "point defect", "of": {"defect": "Se on Te's site", "site": ["Te", "4e", 0.1156, 0.733, 0.8808]}, "method": {"name": "r²SCAN+rVV10 supercell at one k-point, searched from several starting structures in PBEsol, corrected for its size, and set against HSE06's band edges", "program": "VASP 6.6.1, with our DFT code for the band edges and the permittivity, and pydefect 0.10.1 for the correction"}, "caution": "Some of these results are doubtful; see the notes after them.", "values": {"host_band_gap_eV": 0.38, "stable_charges": [0], "transition_levels": [], "formation_energy_with_fermi_level_at_valence_band_top_eV": {"+2": 0.69, "0": 0.07}, "formation_energy_with_fermi_level_in_mid_gap_eV": 0.07, "growth_for_these_energies": {"favours_the_defect": "most", "chemical_potentials_from_elements_at_0_K_eV": {"Se": -0.64, "Te": -0.06}, "in_equilibrium_with": ["solid Nb₂SiSe₄ (structure by analogy)"]}}, "structure": {"cell": {"a": 6.36, "b": 7.924, "c": 15.003, "beta": 106.88}, "sites": [["Nb", "4e", 0.1466, 0.0367, 0.2497], ["Nb", "4e", 0.3536, 0.7124, 0.2501], ["Si", "4e", 0.2499, 0.1255, 0.7503], ["Te", "4e", 0.0631, 0.2347, 0.881], ["Te", "4e", 0.1156, 0.733, 0.8808], ["Te", "4e", 0.3845, 0.5176, 0.6188], ["Te", "4e", 0.4362, 0.017, 0.6193]], "relaxed_in": "r²SCAN+rVV10", "starting_structure": "a calculated one from the Materials Project"}, "ground_state": {"method": "r²SCAN+rVV10", "program": "our DFT code", "energy_above_hull_meV_per_atom": 0, "magnetic_order": "none"}, "notes_on_the_results": {"notes": ["Charges from +2 to −2 were calculated, in a supercell of 56 atoms whose images lie 10.2 Å apart. There, at one mean-value k-point, away from Γ, VASP relaxed 17 defect structures with PBEsol, and then, with r²SCAN+rVV10, the best at each charge that the defect held. A relaxation stops, often at its first step in the second functional, once it is predicted to gain under 4 meV more in the first or 8 meV in the second, and that gain is counted. One that runs out of steps may have up to 50 meV left. The size correction (after Kumagai and Oba) uses a static permittivity of 9 to 23 by axis, from our DFT code's perturbation theory with r²SCAN. That functional gives this crystal a direct gap of only 0.41 eV, so the permittivity is a rough one, from a coarse k-mesh that avoids the points of high symmetry. Of three sites it is on the one that is lowest at a charge of 0, by 0.00 and 0.01 eV in PBEsol. Its other charges were started only there, and on another site its levels may differ. Of the four sites that Te has, only three were calculated.", "Aligned by the mean electrostatic potential, HSE06's valence-band top lies 0.13 eV below r²SCAN+rVV10's, and its conduction-band bottom 0.06 eV above r²SCAN+rVV10's, whose gap is 0.19 eV with the supercell's settings. These values leave out spin–orbit coupling, which hardly changes the ground state's gap. Unless it is said below, a deep level stays put while those edges move, so its depth changes by that edge's shift.", "The defect is neutral at every Fermi level, with no level in the gap. No positive state was found to be stable in the gap (though the crossing (+2/0) lies only 0.31 eV inside the valence band).", "At a charge of 0, it has 1 Si at 2.54 Å and 3 Nb at 2.66 to 2.77 Å, where Te had 1 Si at 2.71 Å and 3 Nb at 2.84 to 2.95 Å.", "At a charge of +2, where it isn't stable, the last carriers may be the band's own, which only so small a cell holds near the defect. An electron that might trap itself beside it wasn't sought. Only the nearest neighbours are listed, so longer bonds may be left out.", "The remaining notes are on the crystal's structure and ground state.", "The ground state's band edges weren't searched for again with spin–orbit coupling, so its gap with that may be too wide.", "In r²SCAN+rVV10, a gap as narrow as this crystal's is often half the real one, or less."], "on_the_method": {"known_error": "This sort of defect wasn't checked systematically, but donors' levels deeper than 0.1 eV were 0.4 eV from measured ones on average, and anion vacancies' 0.6 eV; formation energies were 0.5 eV off for Schottky and Frenkel pairs, nearly all in halides, and a like calculation of neutral oxygen vacancies was 0.8 eV off."}}, "run_times": {"this_property": ["Our DFT code, r²SCAN single point (28 atoms, 18 k-points): 20 s on 4 vCPUs (AMD EPYC).", "Our DFT code, r²SCAN single point (28 atoms, 60 k-points): 23 s on 16 vCPUs (AMD EPYC).", "Our DFT code, r²SCAN single point with band energies, 2 runs (28 atoms, 36 k-points): 29 s (bands at 26 k-points) and 50 s (bands at 92 k-points) on 16 vCPUs (AMD EPYC).", "Our DFT code, HSE06 single point with band energies, 3 runs (28 atoms, 16 k-points): from 5.5 min (bands at 3 k-points) to 8.8 min (bands at 9 k-points) on 32 vCPUs (AMD EPYC), summing to 23 min.", "Our DFT code, HSE06 single point (28 atoms, 16 k-points): 3.8 min on 32 vCPUs (AMD EPYC).", "Our DFT code, r²SCAN single point with band energies (28 atoms, 30 k-points, bands at 4 k-points): 14 s on 16 vCPUs (AMD EPYC).", "Our DFT code, r²SCAN DFPT permittivity and Born charges with their ground state (28 atoms, 18 k-points): 17 min on 16 vCPUs (AMD EPYC).", "Our DFT code, r²SCAN DFPT Γ-point phonons with their ground state (28 atoms, 18 k-points): 2.8 h on 16 vCPUs (AMD EPYC).", "pydefect, finite-size charge corrections, 14 runs: 2 to 3 s each on 4 vCPUs (AMD EPYC), summing to 39 s.", "Its runs, timed or not, include those on the perfect crystal, and any on an element, but not those behind its hull of competing phases."]}}